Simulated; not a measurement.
{"formula": "InGaS3", "space_group": "C2/m", "property": "band gap", "method": {"name": "HSE06, without phonons or spin–orbit coupling, but for the values that name the coupling", "program": "dft", "known_error": "In our tests on 150 semiconductors to which it gave 1 to 4 eV, HSE06 missed the measured gap by 0.3 eV on average, and was up to about 1 eV too narrow in ionic ones."}, "notes": ["HSE06's band edges were sought on its k-mesh, at points where the ground state's bands lie at or near their edges, and where its own levels pointed to a narrower gap. So a place that symmetry doesn't fix is usually taken from those bands, and is only rough.", "Coordinates of k are in the reciprocal axes of the conventional cell."], "caution": "The crystal's structure or ground state is in some doubt; see the notes after the results.", "values": {"band_gap_eV": 2.26, "gap_type": "indirect", "valence_top_at": "near k = (0.06, 0.28, 0.1)", "conduction_bottom_at": "Γ", "least_direct_gap_eV": 2.3, "least_direct_gap_at": "Γ", "band_gap_with_spin_orbit_eV": 2.27}, "measured": ["Measured on InGaS3 (P61): band gap 2.73 eV (imaging spectroscopic ellipsometry)."], "structure": {"cell": {"a": 12.713, "b": 3.675, "c": 9.932, "beta": 94.11}, "sites": [["In", "4i", 0.1536, 0, 0.3863], ["Ga", "4i", 0.4198, 0, 0.1947], ["S", "4i", 0.1445, 0, 0.906], ["S", "4i", 0.3552, 0, 0.421], ["S", "4i", 0.3988, 0, 0.7758]], "relaxed_in": "r²SCAN+rVV10", "starting_structure": "a calculated one from the Alexandria database"}, "ground_state": {"method": "r²SCAN+rVV10", "program": "dft", "energy_above_hull_meV_per_atom": 97, "band_gap_eV": 1.67, "magnetic_order": "none"}, "notes_on_the_results": {"notes": ["The gap with spin–orbit coupling is HSE06's, plus the 0.01 eV that the coupling adds to the gap in r²SCAN on this structure.", "The remaining notes are on the crystal's structure and ground state.", "The crystal lies 97 meV per atom above another structure of this formula, one from the Materials Project in space group Cmc2_1."]}, "run_times": {"this_property": ["HSE06 single point with band energies (10 atoms, 48 k-points, bands at 2 k-points): 28 s on 16 vCPUs (Intel Xeon).", "r²SCAN single point, 2 runs (10 atoms): 14 s (40 k-points) and 29 s (160 k-points) on 4 vCPUs (Intel Xeon).", "r²SCAN single point with band energies (10 atoms, 40 k-points, bands at 99 k-points): 8 s on 16 vCPUs (Intel Xeon).", "r²SCAN single point with band energies, 2 runs (10 atoms, 40 k-points): 13 s (bands at 14 k-points) and 20 s (bands at 15 k-points) on 4 vCPUs (Intel Xeon).", "r²SCAN+SOC single point with band energies (10 atoms, 40 k-points, with a search for the band edges over many further k-points): 15 s on 16 vCPUs (Intel Xeon).", "Together these used 19 vCPU-minutes.", "Of these, the runs added for a study of the band edges with spin–orbit coupling (methods run: r²SCAN, r²SCAN+SOC) used 11 vCPU-minutes.", "A calculation may also rest on runs that weren't added for it."]}}